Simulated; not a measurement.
{"formula": "Y2Pd4AlSn", "space_group": "P-3m1", "property": "Bader charges", "method": {"name": "r²SCAN, with Bader's analysis of the density", "program": "our DFT code", "known_error": "In our tests on over 100 crystals, our DFT code's and VASP's mean charges of an element differed by 0.01 e in the median, and by about 0.3 e at most, in perchlorates, where our DFT code's match a calculation with all the electrons."}, "notes": ["Sites are numbered by element in the order of the structure's list, and are given only where an element's atoms differ by 0.05 e or more.", "A Bader charge is not an oxidation state: in a salt it's usually smaller, and in an alloy it also counts how the atoms share the space.", "Our own script averages the atoms' charges, and gives any maximum of the density on a bond between two like atoms of a non-metal or metalloid to those atoms.", "Electrons between the atoms, as in an electride, count as an atom's unless the density has a maximum there.", "The values leave out spin–orbit coupling."], "structure": {"cell": {"a": 4.456, "c": 9.069}, "sites": [["Y", "2d", "1/3", "2/3", 0.2467], ["Pd", "2d", "1/3", "2/3", 0.5894], ["Pd", "2d", "1/3", "2/3", 0.9247], ["Al", "1a", 0, 0, 0], ["Sn", "1b", 0, 0, 0.5]], "relaxed_in": "r²SCAN", "starting_structure": "a calculated one from the Open Quantum Materials Database"}, "values": {"mean_charges_e": {"Y": 1.78, "Pd": -1.26, "Al": 1.28, "Sn": 0.18}, "charges_of_unlike_sites_e": {"Pd1": -1.01, "Pd2": -1.5}, "mean_basin_volumes_Å3": {"Y": 15.1, "Pd": 23.1, "Al": 11.8, "Sn": 21.5}}, "ground_state": {"method": "r²SCAN", "program": "our DFT code", "energy_above_hull_meV_per_atom": 43, "magnetic_order": "none"}, "run_times": {"this_property": ["Our DFT code, r²SCAN single point with Bader charges (8 atoms, 726 k-points): 27 s on 4 vCPUs (AMD EPYC)."]}}